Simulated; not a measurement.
{"formula": "Ga8SbAs7", "space_group": "F-43m", "property": "Seebeck coefficient against doping and temperature", "of": {"carriers": "holes"}, "method": {"name": "Boltzmann equation at a constant relaxation time, on r²SCAN's bands with spin–orbit coupling", "program": "The DFT code and BoltzTraP2 26.3.1", "known_error": "In our tests on 18 doped crystals with gaps under 1 eV in r²SCAN, it missed 76 measured coefficients by 24 μV/K in the median, and nine in ten by under 100."}, "notes": ["BoltzTraP2 interpolated the bands from 59 k-points that symmetry leaves distinct, and misses further points near the edges by about 1 meV.", "Each mass is that of one parabolic band with as many holes and the same conductivity or Seebeck coefficient. Those are of the holes alone, and count the undoped crystal's own among them.", "While one sign of carrier conducts, the coefficient depends on how the relaxation time changes with energy, and not on its length. The second set of values has scattering in proportion to the density of states, which in doped crystals missed measurements by more, nearly always falling short, and sometimes had the wrong sign.", "Doping only moves the Fermi level in the static crystal's bands, which is crude at 10²¹ per cm³. Phonon drag and polarons are left out, and whether the crystal can be so doped or so heated isn't calculated.", "The remaining notes are on the crystal's structure and ground state.", "With spin–orbit coupling a gap in r²SCAN is usually too narrow, so it needn't be nearer the real one than the gap without."], "caution": "Some of these results are doubtful; see the notes after them.", "values": {"net_doping_per_cm3": [1e+18, 1e+19, 1e+20, 1e+21], "seebeck_coefficient_microvolt_per_K": {"300 K": [419, 229, 88, 35], "600 K": [465, 332, 163, 67], "900 K": [-10, 372, 221, 92]}, "seebeck_coefficient_with_scattering_by_density_of_states_microvolt_per_K": {"300 K": [356, 171, 43, 12], "600 K": [-254, 234, 94, 25], "900 K": [-251, -136, 127, 38]}, "conductivity_over_relaxation_time_1e18_per_ohm_m_s": {"300 K": [0.074, 0.73, 6.5, 53], "600 K": [0.071, 0.66, 6.2, 52], "900 K": [0.24, 0.64, 5.9, 51]}, "undoped_seebeck_coefficient_microvolt_per_K": {"300 K": -522, "600 K": -253, "900 K": -167}, "undoped_seebeck_coefficient_with_scattering_by_density_of_states_microvolt_per_K": {"300 K": -669, "600 K": -322, "900 K": -210}, "undoped_conductivity_over_relaxation_time_1e18_per_ohm_m_s": {"300 K": 0.00033, "600 K": 0.048, "900 K": 0.31}, "undoped_carriers_of_each_sign_per_cm3": {"300 K": 500000000000000.0, "600 K": 9.2e+16, "900 K": 7.5e+17}, "fermi_level_below_the_valence_band_top_eV": {"300 K": [-0.06, 0.01, 0.12, 0.41], "600 K": [-0.18, -0.06, 0.1, 0.4], "900 K": [-0.3, -0.15, 0.05, 0.39]}, "conductivity_mass_in_electron_masses": {"300 K": [0.38, 0.39, 0.43, 0.53], "600 K": [0.42, 0.42, 0.45, 0.54], "900 K": [0.46, 0.46, 0.48, 0.55]}, "seebeck_mass_in_electron_masses": {"300 K": [0.56, 0.57, 0.67, 1.2], "600 K": [0.65, 0.66, 0.74, 1.1], "900 K": [0.76, 0.77, 0.83, 1.1]}, "highest_power_factor_over_relaxation_time_1e10_W_per_m_K2_s": {"300 K": 6.5, "600 K": 23, "900 K": 44}, "doping_at_that_power_factor_per_cm3": {"300 K": 1e+21, "600 K": 9e+20, "900 K": 8e+20}, "seebeck_coefficient_at_that_power_factor_microvolt_per_K": {"300 K": 35, "600 K": 69, "900 K": 105}, "with_a_coefficient_of_at_least_100_microvolt_per_K": {"highest_power_factor_over_relaxation_time_1e10_W_per_m_K2_s": {"300 K": 5.0, "600 K": 21}, "doping_at_that_power_factor_per_cm3": {"300 K": 7e+19, "600 K": 4e+20}, "seebeck_coefficient_at_that_power_factor_microvolt_per_K": {"300 K": 103, "600 K": 101}}, "gap_of_these_bands_eV": 0.42}, "structure": {"cell": {"a": 11.455}, "sites": [["Ga", "16e", 0.1295, 0.1295, 0.1295], ["Ga", "16e", 0.6247, 0.6247, 0.6247], ["Sb", "4a", 0, 0, 0], ["As", "4b", 0.5, 0.5, 0.5], ["As", "24g", 0.0001, 0.25, 0.25]], "relaxed_in": "r²SCAN", "starting_structure": "an ordered model of a disordered alloy, made by putting other elements into a structure from the Materials Project or the Crystallography Open Database and relaxing it with the learned potential PET-OMat"}, "ground_state": {"method": "r²SCAN", "program": "dft", "energy_above_hull_meV_per_atom": 18, "magnetic_order": "none"}, "notes_on_the_results": {"notes": ["The undoped crystal's own electrons and holes change the coefficient by 10 μV/K or more up to 10¹⁸ per cm³ at 600 K and up to 10¹⁹ at 900 K, and the second set's often at heavier doping and lower temperature too. Those values, of which some even have their sign reversed, hang on the gap, and on giving electrons and holes the same relaxation time. r²SCAN usually makes a gap too narrow. HSE06 gives these bands a gap of 0.83 eV.", "The bands have a gap of 0.42 eV, against a gap of 0.55 eV without spin–orbit coupling.", "Within 0.3 eV of their top, the valence bands have maxima at Γ (one valley, shared by 2 bands).", "The undoped values hang on the gap, and the coefficient above all on the assumption that electrons and holes have the same relaxation time. At 300 and 600 K they hold only for a perfect crystal, since a real one's defects can outnumber so few carriers.", "The highest power factor is sought among the dopings of 10¹⁷ to 10²¹ per cm³ that give the coefficient the carriers' own sign, and leave the Fermi level within 0.5 eV of the gap. At 300 K it is still rising at one of those limits. At 300 and 600 K its coefficient is under 100 μV/K in size, so the carriers' own conduction of heat would leave a poor thermoelectric.", "The remaining notes are on the crystal's structure and ground state.", "Without spin–orbit coupling, a narrow gap in r²SCAN of a compound of Sb, Te, Hg or Tl can be too wide as well as too narrow."]}, "run_times": {"this_property": ["r²SCAN+SOC single point with band energies, 4 runs (16 atoms, 4×4×4 k-mesh): from 19 s (bands at 7 k-points) to 54 s (bands at 40 k-points) on 16 vCPUs (AMD EPYC), summing to 2.2 min.", "BoltzTraP2, band interpolation and Boltzmann transport (16 atoms, 24 bands, 59 irreducible k-points): 7 s on 4 vCPUs (AMD EPYC).", "BoltzTraP2, band interpolation and search for valleys (16 atoms, 24 bands, 59 irreducible k-points): 7 s on 4 vCPUs (AMD EPYC).", "Together these used 36 vCPU-minutes."]}}